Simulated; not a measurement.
{"formula": "BaPdF4", "space_group": "I4/mcm", "property": "elastic stiffness", "method": {"name": "r²SCAN, from the stresses under strains of about 1% with the atoms relaxed, at 0 K", "program": "dft", "known_error": "In our tests of r²SCAN on semiconductors and insulators without moments, the bulk modulus was typically 6% from the measured one (167 crystals), and the shear modulus 4%, mostly too high (57)."}, "notes": ["The constants are the independent ones, in Voigt's notation, with x along a and y in the plane of a and b.", "The first three moduli are a polycrystal's, as Hill's means of Reuss's and Voigt's bounds, and they give the sound speeds and the Debye temperature. The hydrostatic bulk modulus is a single crystal's, in the limit of zero pressure. The minimum conductivity is Cahill's estimate of what vibrations alone would carry in the same solid fully disordered, at high temperature, and isn't the crystal's.", "An elastically stable crystal can still have unstable vibrations.", "The remaining notes are on the crystal's structure and ground state.", "In our tests on compounds of Rh, Ir, Pd, Pt or Au with oxygen or a halogen, the gap in r²SCAN was typically 30 to 50% narrower than HSE06's, which may itself be too wide."], "structure": {"cell": {"a": 6.181, "c": 10.881}, "sites": [["Ba", "4a", 0, 0, 0.25], ["Pd", "4d", 0, 0.5, 0], ["F", "16l", 0.1611, 0.6611, 0.128]], "relaxed_in": "r²SCAN", "starting_structure": "a calculated one from the Materials Project"}, "values": {"bulk_modulus_GPa": 61.6, "shear_modulus_GPa": 13.8, "young_modulus_GPa": 38.6, "poisson_ratio": 0.4, "elastically_stable": true, "elastic_constants_GPa": {"C11": 70.9, "C12": 59.6, "C13": 51.7, "C33": 87.5, "C44": 15.5, "C66": 24.0}, "density_g_per_cm3": 5.11, "hydrostatic_bulk_modulus_GPa": 61.6, "bulk_modulus_bounds_GPa": [61.6, 61.7], "shear_modulus_bounds_GPa": [12.2, 15.4], "universal_anisotropy_index": 1.3, "bulk_over_shear_modulus": 4.46, "young_moduli_along_x_y_z_GPa": [19.4, 19.4, 46.5], "linear_compressibilities_along_x_y_z_per_TPa": [5.89, 5.89, 4.46], "longitudinal_sound_speed_km_per_s": 3.96, "transverse_sound_speed_km_per_s": 1.64, "mean_sound_speed_km_per_s": 1.86, "debye_temperature_K": 214, "minimum_lattice_thermal_conductivity_W_per_m_K": 0.6}, "measured": ["Measured: density 5.16 g/cm³ (KBrF4 type, X-ray)."], "ground_state": {"method": "r²SCAN", "program": "dft", "energy_above_hull_meV_per_atom": 0, "magnetic_order": "none"}, "run_times": {"this_property": ["r²SCAN relaxation in a fixed cell for the elastic constants, 4 runs (12 atoms, 5×5×5 k-mesh): from 8 s (3 steps) to 17 s (4 steps) on 16 vCPUs (AMD EPYC), summing to 46 s.", "r²SCAN relaxation in a fixed cell for the elastic constants (12 atoms, 5×5×5 k-mesh, 1 step): 6 s on 4 vCPUs (AMD EPYC).", "Together these used 13 vCPU-minutes."]}}